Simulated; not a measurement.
{"material": "amorphous Hf₄₈Si₂₅Zr₁₇Al₁₀ oxide", "nominal_atomic_percent": {"Al": 3.39, "Hf": 16.27, "O": 66.1, "Si": 8.47, "Zr": 5.76}, "how_its_cells_were_made": "The learned potential PET-MAD-S 1.6 cooled 6 melts of about 100 atoms (starting temperature 4200 to 4500 K) at 92 to 99 K/ps, with its pressure corrected to DFT's, to 45% of their starting temperature, and then to 300 K in a few ps. VASP, in r²SCAN+rVV10 without spin, then relaxed each glass's atoms and volume at 0 K. Springs kept the hot anions from pairing. So fast a quench leaves more disorder than a real glass has, and the composition may really crystallise or unmix.", "cell": "Number 6 of 6. One cell's values scatter about the glass's.", "atoms_in_the_cell": {"Al": 2, "Hf": 17, "O": 67, "Si": 9, "Zr": 6}, "structure": {"method": "A learned potential's quench, last relaxed in r²SCAN+rVV10 by our DFT code.", "cubic_cell_side_angstrom": 10.909, "positions_angstrom": {"Al": [[6.28, 2.04, 3.66], [5.34, 9.44, 0.14]], "Hf": [[4.47, 1.93, 6.55], [6.89, 9.35, 7.36], [8.28, 5.89, 8.65], [1.28, 8.17, 3.82], [7.7, 1.43, 6.69], [2.6, 4.57, 6.34], [8.54, 10.7, 10.24], [3.3, 6.53, 0.08], [4.73, 7.6, 2.64], [0.09, 8.28, 0.06], [3.79, 3.95, 3.21], [1.24, 2.03, 1.34], [0.92, 5.48, 8.76], [4.06, 0.05, 3.4], [5.91, 6.55, 6.15], [9.17, 3.17, 10.38], [2.55, 10.32, 0.52]], "O": [[1.14, 3.74, 7.54], [6.83, 9.7, 10.21], [7.77, 5.8, 2.42], [7.47, 4.02, 9.49], [10.54, 1.59, 2.58], [0.78, 0.97, 7.13], [3.82, 3.32, 5.24], [6.13, 0.26, 3.37], [8.72, 0.56, 1.34], [10.28, 1.68, 9.67], [4.42, 10.14, 1.48], [6.59, 8.38, 2.19], [3.33, 0.52, 5.36], [3.27, 1.24, 8.19], [6.04, 3.85, 3.25], [4.86, 9.06, 4.07], [2.46, 3.32, 1.98], [7.04, 8.13, 5.69], [2.02, 1.19, 10.56], [2.72, 9.65, 7.8], [2.82, 8.13, 2.61], [10.16, 9.61, 9.4], [5.17, 8.01, 7.44], [0.16, 8.3, 2.15], [0.07, 3.66, 0.53], [8.09, 0.02, 8.17], [3.98, 3.74, 7.74], [10.73, 7.28, 8.97], [5.71, 6.26, 4.02], [8.5, 8.1, 7.97], [8.62, 3.21, 1.37], [10.89, 9.11, 6.88], [0.38, 5.18, 2.5], [1.26, 5.95, 0.06], [10.25, 4.23, 4.73], [8.07, 1.98, 3.61], [1.98, 4.71, 4.38], [7.5, 6.79, 10.26], [0.23, 6.7, 4.58], [6.72, 5.57, 7.55], [3.91, 5.71, 2.04], [4.44, 5.21, 10.09], [8.83, 9.34, 3.47], [4.78, 7.78, 0.48], [8.82, 3.0, 6.5], [7.54, 1.69, 10.18], [9.88, 6.4, 0.69], [2.32, 0.5, 2.27], [7.69, 5.0, 5.02], [9.1, 9.04, 0.69], [4.51, 2.02, 3.09], [0.48, 10.33, 0.69], [4.12, 10.2, 9.92], [6.27, 2.24, 7.89], [2.67, 6.68, 9.01], [2.31, 3.73, 9.71], [9.94, 4.77, 9.39], [9.43, 5.56, 6.94], [6.14, 1.95, 5.46], [3.94, 6.1, 6.13], [2.1, 8.44, 10.85], [1.52, 6.19, 6.95], [4.99, 2.76, 10.02], [7.42, 10.55, 5.8], [0.64, 10.08, 4.17], [2.36, 8.52, 5.52], [5.23, 10.72, 7.49]], "Si": [[0.09, 5.25, 0.96], [6.91, 5.18, 3.59], [9.07, 4.47, 5.83], [10.08, 8.58, 8.13], [3.88, 10.64, 8.37], [6.5, 2.69, 9.43], [0.43, 5.21, 4.09], [8.93, 1.93, 2.27], [3.91, 3.86, 9.41]], "Zr": [[8.01, 7.33, 1.1], [1.2, 1.99, 8.73], [10.21, 10.2, 2.42], [1.45, 10.37, 6.07], [6.97, 9.47, 4.05], [3.06, 7.63, 7.25]]}}, "density": {"method": "The volume that VASP's r²SCAN+rVV10 gave after the learned potential's quench.", "known_error": "It was 4% from the measured density (root mean square) in 45 oxide glasses and dense films.", "g_per_cm3": 6.35}, "thermal_conductivity": {"method": "Calculated by the harmonic theory of Allen and Feldman, in r²SCAN+rVV10 without spin, by our plane-wave PAW DFT code. That relaxed the cell's atoms again at its volume, to 0.003 eV/Å, and found its force constants by perturbation theory, at 500 eV and Γ. They were interpolated to 4×4×4 wavevectors, with the long-ranged forces of the Born charges. A mode's diffusivity sums its couplings to the others by the heat flux, and we gave that sum's delta function a Gaussian's standard deviation of 1.2 meV, which is four spacings of the lower half of the modes. The modes have Bose–Einstein statistics, and the structure is frozen at every temperature. Anharmonicity, the long free paths of sound waves, any electrons' heat and a film's interfaces are left out.", "known_error": "It usually reads low, and it failed its check on films. For about 55 bulk oxide glasses at room temperature, it gave a median 0.8 of the measured value, and 0.65 to 1.1 for eight in ten. About a quarter of those were measured as diffusivities, which we multiplied by our own heat capacities. For 19 oxide and nitride films the median was 0.8 too, but that range was 0.5 to 1.6, and it predicted the changes between one laboratory's films no better than assuming none. In–Zn and In–Ga–Zn oxides read 0.45 to 0.75, and no oxide of Hf or Zr could be checked. Other temperatures are nearly unchecked, and the cold values can be much lower still, as Si₃N₄'s was at 100 K.", "at_300_k_w_per_m_k": 0.704, "along_x_y_and_z_at_300_k_w_per_m_k": [0.694, 0.684, 0.735], "by_temperature_w_per_m_k": {"100 K": 0.346, "150 K": 0.478, "200 K": 0.578, "250 K": 0.651, "300 K": 0.704, "400 K": 0.774, "500 K": 0.814, "600 K": 0.839}}, "dielectric_response": {"method": "Perturbation theory in r²SCAN+rVV10 by our DFT code, on a shifted 2×2×2 mesh, with the ions' part from the harmonic modes at Γ. One soft mode can dominate that part in a cell.", "known_error": "These weren't themselves checked against measurements. In 356 oxide cells both constants were a median 2% above those of a method in VASP, whose static constant erred by about 25% against measured oxides. That one was 1.6 to 1.8 times too high for five of nine films with much La or Zr, and only 0.4 to 0.6 of the four highest measured constants, those of Nb₂O₅, SrTa₂O₆, LaLuO₃ and a bismuth borate.", "electronic_dielectric_constant": 3.65, "static_dielectric_constant": 12.6, "mean_born_charges_e": {"Al": 3.04, "Hf": 4.74, "O": -2.21, "Si": 3.52, "Zr": 5.01}}, "run_times": ["r²SCAN+rVV10 relaxation, perturbation theory with a field and Allen–Feldman sums in our DFT code (101 atoms): 634 s on 16 vCPUs (AMD EPYC)."]}